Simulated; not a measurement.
{"formula": "C17H11NO4", "space_group": "P-1", "property": "spin–orbit splittings at the band edges", "method": {"name": "r²SCAN with spin–orbit coupling", "program": "dft", "known_error": "In our tests on 11 semiconductors with no atom heavier than tellurium, r²SCAN's split-off energies were typically 5% under the measured ones (in Carrier and Wei, arXiv:cond-mat/0403409), while its gaps are usually too narrow, and its spin splittings have had only one test against measurement (Sakano et al., arXiv:1205.3005)."}, "notes": ["The bands, and so the gap, were made self-consistent with spin–orbit coupling, with no atom moved.", "The crystal has an inversion, which with time reversal keeps every level twofold, so no band's spins are split.", "Coordinates of k are in the reciprocal axes of the conventional cell.", "The remaining notes are on the crystal's structure and ground state.", "In a crystal of molecules, the gap in r²SCAN+rVV10 was typically 35 to 45% narrower than by G₀W₀ in our tests."], "values": {"r²SCAN_gap_without_the_coupling_eV": 3.17, "r²SCAN_gap_with_the_coupling_eV": 3.17, "valence_top_at": "zone-boundary point k = (0, 0, 0.5)", "conduction_bottom_at": "zone-boundary point k = (0, 0.5, 0)", "valence_spin_splitting_meV": 0, "valence_spin_splitting_coefficient_α_eV_Å": 0, "conduction_spin_splitting_meV": 0, "conduction_spin_splitting_coefficient_α_eV_Å": 0}, "structure": {"cell": {"a": 6.819, "b": 8.424, "c": 11.877, "alpha": 96.03, "beta": 105.81, "gamma": 108.39}, "sites": [["C", "2i", 0.0373, 0.1965, 0.4608], ["C", "2i", 0.029, 0.7371, 0.4422], ["C", "2i", 0.0828, 0.557, 0.2544], ["C", "2i", 0.1008, 0.5157, 0.7124], ["C", "2i", 0.1267, 0.4227, 0.6174], ["C", "2i", 0.176, 0.1628, 0.8731], ["C", "2i", 0.1765, 0.0027, 0.8939], ["C", "2i", 0.212, 0.8109, 0.4094], ["C", "2i", 0.239, 0.719, 0.314], ["C", "2i", 0.2557, 0.3044, 0.967], ["C", "2i", 0.2602, 0.9906, 0.011], ["C", "2i", 0.283, 0.8417, 0.062], ["C", "2i", 0.3012, 0.4607, 0.5602], ["C", "2i", 0.341, 0.1321, 0.105], ["C", "2i", 0.3401, 0.2904, 0.0851], ["C", "2i", 0.4176, 0.077, 0.2182], ["C", "2i", 0.4283, 0.7973, 0.2701], ["H", "2i", 0.1018, 0.488, 0.178], ["H", "2i", 0.1116, 0.1753, 0.7818], ["H", "2i", 0.1127, 0.8938, 0.8198], ["H", "2i", 0.2194, 0.6404, 0.7605], ["H", "2i", 0.2511, 0.4268, 0.949], ["H", "2i", 0.3168, 0.5725, 0.5197], ["H", "2i", 0.3276, 0.9377, 0.4553], ["H", "2i", 0.4035, 0.4001, 0.1586], ["H", "2i", 0.4631, 0.4787, 0.6206], ["H", "2i", 0.4665, 0.6984, 0.223], ["H", "2i", 0.4252, 0.1211, 0.6569], ["O", "2i", 0.0547, 0.933, 0.6158], ["O", "2i", 0.234, 0.3114, 0.4667], ["O", "2i", 0.2342, 0.6951, 0.0114], ["O", "2i", 0.5005, 0.1605, 0.3198], ["N", "2i", 0.3777, 0.9028, 0.1854]], "relaxed_in": "r²SCAN+rVV10", "starting_structure": "a measured one from the Crystallography Open Database"}, "ground_state": {"method": "r²SCAN+rVV10", "program": "dft", "energy_above_hull_meV_per_atom": 210, "magnetic_order": "none"}, "notes_on_the_results": {"notes": ["Without the coupling, neither edge is a threefold level that lies clear of the other bands, so no split-off energy is given."]}, "run_times": {"this_property": ["r²SCAN single point, 2 runs (66 atoms): 10 s (18 k-points) and 14 s (72 k-points) on 16 vCPUs.", "r²SCAN single point with band energies, 3 runs (66 atoms, 18 k-points): from 13 s (bands at 15 k-points) to 1.8 min (bands at 96 k-points) on 16 vCPUs, summing to 2.3 min.", "r²SCAN+SOC single point with band energies (66 atoms, 18 k-points, with a search for the band edges over many further k-points): 46 s on 16 vCPUs (Intel Xeon).", "Together these used 55 vCPU-minutes."]}}